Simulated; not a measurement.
{"formula": "Ti2GeSi3", "space_group": "C222_1", "property": "phonon spectrum", "method": {"name": "harmonic phonons by finite displacements in r²SCAN", "program": "The DFT code for the forces and phonopy 4.13 for the interpolation, with our own scripts for the force constants and sums", "known_error": "In our tests on crystals that r²SCAN makes metals without moments, the entropy at 298 K was typically 2% from the measured one and at worst 13% too low (13 crystals), the highest optical frequency at Γ, without any longitudinal shift, typically 4% and at worst 14% (14), and the zone's boundary wasn't tested."}, "notes": ["The force constants are from frozen waves at 12 distinct wavevectors, on a superlattice that is at least 16 Å across.", "The electrons are smeared by 0.15 eV, which weakens any anomaly that comes from the Fermi surface.", "The sums over the modes are given whether or not the crystal survives to each temperature, and leave out anharmonicity, thermal expansion and the electrons' part.", "The k-points can move a metal's low modes far: in our tests a denser mesh raised one by half in one metal, and made a large imaginary one real in another.", "An instability that the Fermi surface causes between the calculated wavevectors could be missed, as could a weak one to a uniform strain.", "The Debye temperature is that of a Debye spectrum with the same mean frequency, and can lie far from the usual one, which rests on the sound waves.", "The dispersion's lines are in the reciprocal axes of the conventional cell, and run from Γ up to the wave that doubles the primitive cell. A point with * is interpolated, which is least sure for the lowest branches, and can make a real mode imaginary.", "Wavevectors q are in the reciprocal axes of the conventional cell. After ≡ comes the shortest equivalent one."], "values": {"has_imaginary_modes": false, "highest_frequency_cm-1": 418, "optical_frequencies_at_gamma_cm-1": [103, 118, 147, 163, 164, 187, 197, 200, 212, 224, 224, 229, 241, 242, 247, 248, 281, 286, 288, 288, 295, 297, 298, 301, 315, 325, 328, 345, 362, 362, 380, 386, 418], "frequencies_at_zone_boundary_cm-1": {"q = (0, 0, 1/2)": [71, 71, 85, 85, 143, 143, 167, 167, 192, 192, 204, 204, 215, 215, 238, 238, 246, 246, 254, 254, 266, 266, 274, 274, 291, 291, 313, 313, 329, 329, 360, 360, 379, 379, 403, 403], "q = (1, 0, 0) ≡ (0, 1, 0)": [120, 121, 147, 148, 149, 150, 174, 192, 201, 206, 208, 209, 228, 235, 239, 243, 244, 244, 257, 262, 265, 268, 279, 286, 287, 300, 317, 317, 320, 322, 343, 354, 372, 375, 401, 407], "q = (1/2, 1/2, 1/2)": [130, 130, 147, 147, 164, 164, 190, 190, 199, 199, 206, 206, 217, 217, 231, 231, 252, 252, 278, 278, 287, 287, 295, 295, 299, 299, 305, 305, 318, 318, 354, 354, 384, 384, 396, 396], "q = (1/2, 1/2, 0)": [131, 135, 143, 144, 153, 179, 179, 184, 196, 206, 213, 219, 220, 224, 235, 236, 242, 254, 260, 264, 273, 279, 288, 289, 292, 298, 311, 317, 318, 342, 359, 366, 375, 381, 389, 403], "q = (1, 0, 1/2) ≡ (0, 1, 1/2)": [134, 134, 146, 146, 161, 161, 197, 197, 205, 205, 209, 209, 224, 224, 238, 238, 245, 245, 250, 250, 258, 258, 269, 269, 286, 286, 296, 296, 334, 334, 370, 370, 381, 381, 393, 393]}, "dispersion_cm-1": {"(ζ, 0, 0)": {"ζ = 0": [0, 0, 0, 103, 118, 147, 163, 164, 187, 197, 200, 212, 224, 224, 229, 241, 242, 247, 248, 281, 286, 288, 288, 295, 297, 298, 301, 315, 325, 328, 345, 362, 362, 380, 386, 418], "ζ = 1/2*": [124, 134, 139, 142, 146, 170, 180, 186, 197, 201, 207, 222, 222, 228, 233, 240, 247, 250, 259, 260, 274, 278, 280, 287, 288, 294, 306, 315, 316, 343, 355, 371, 371, 383, 385, 404], "ζ = 1": [120, 121, 147, 148, 149, 150, 174, 192, 201, 206, 208, 209, 228, 235, 239, 243, 244, 244, 257, 262, 265, 268, 279, 286, 287, 300, 317, 317, 320, 322, 343, 354, 372, 375, 401, 407]}, "(0, ζ, 0)": {"ζ = 0": [0, 0, 0, 103, 118, 147, 163, 164, 187, 197, 200, 212, 224, 224, 229, 241, 242, 247, 248, 281, 286, 288, 288, 295, 297, 298, 301, 315, 325, 328, 345, 362, 362, 380, 386, 418], "ζ = 1/2*": [77, 89, 135, 135, 136, 150, 175, 181, 186, 198, 203, 217, 218, 228, 229, 235, 237, 249, 251, 279, 281, 286, 290, 293, 295, 296, 311, 317, 324, 325, 345, 356, 367, 378, 391, 413], "ζ = 1": [120, 121, 147, 148, 149, 150, 174, 192, 201, 206, 208, 209, 228, 235, 239, 243, 244, 244, 257, 262, 265, 268, 279, 286, 287, 300, 317, 317, 320, 322, 343, 354, 372, 375, 401, 407]}, "(0, 0, ζ)": {"ζ = 0": [0, 0, 0, 103, 118, 147, 163, 164, 187, 197, 200, 212, 224, 224, 229, 241, 242, 247, 248, 281, 286, 288, 288, 295, 297, 298, 301, 315, 325, 328, 345, 362, 362, 380, 386, 418], "ζ = 1/4*": [38, 45, 85, 94, 111, 149, 160, 167, 193, 197, 199, 212, 212, 227, 233, 240, 246, 246, 253, 262, 269, 276, 280, 289, 294, 298, 307, 311, 327, 328, 352, 363, 373, 384, 386, 414], "ζ = 1/2": [71, 71, 85, 85, 143, 143, 167, 167, 192, 192, 204, 204, 215, 215, 238, 238, 246, 246, 254, 254, 266, 266, 274, 274, 291, 291, 313, 313, 329, 329, 360, 360, 379, 379, 403, 403]}}, "density_of_states": {"bin_width_cm-1": 25, "percent_of_modes": [0, 0, 0, 1, 3, 8, 5, 8, 12, 11, 10, 14, 9, 4, 6, 8, 2]}, "mean_frequency_cm-1": 255, "mean_frequency_by_element_cm-1": {"Ti": 270, "Ge": 173, "Si": 272}, "debye_temperature_of_the_mean_frequency_K": 488, "widest_gap_cm-1": 0, "zero_point_energy_meV_per_atom": 47.4, "vibrational_free_energy_meV_per_atom": {"50 K": 47, "100 K": 46, "200 K": 36, "298 K": 17, "600 K": -83, "1000 K": -273}, "vibrational_entropy_J_per_K_mol_atoms": {"50 K": 0.7, "100 K": 4.6, "200 K": 14.7, "298 K": 22.9, "600 K": 39.1, "1000 K": 51.6}, "isochoric_heat_capacity_J_per_K_mol_atoms": {"50 K": 2.3, "100 K": 9.9, "200 K": 18.8, "298 K": 21.8, "600 K": 24.1, "1000 K": 24.6}, "isochoric_specific_heat_at_298_K_J_per_g_K": 0.519, "mean_on_site_force_constant_N_per_m": {"Ti": 218, "Ge": 145, "Si": 132}, "rms_displacement_along_one_axis_at_298_K_Å": {"Ti": 0.057, "Ge": 0.069, "Si": 0.073}, "rms_displacement_along_one_axis_at_0_K_Å": {"Ti": 0.038, "Ge": 0.039, "Si": 0.049}, "rms_displacement_by_axis_at_298_K_Å": {"Ti": {"a": 0.055, "b": 0.061, "c": 0.055}, "Ge": {"a": 0.068, "b": 0.073, "c": 0.064}, "Si": {"a": 0.073, "b": 0.08, "c": 0.065}}}, "structure": {"cell": {"a": 4.843, "b": 8.335, "c": 8.581}, "sites": [["Ti", "4a", 0.2472, 0, 0], ["Ti", "4b", 0, 0.751, 0.25], ["Ge", "4b", 0, 0.4146, 0.25], ["Si", "4b", 0, 0.0873, 0.25], ["Si", "8c", 0.244, 0.1638, 0.4968]], "relaxed_in": "r²SCAN", "starting_structure": "an ordered model of a disordered alloy, made by putting other elements into a structure from the Materials Project or the Crystallography Open Database and relaxing it with the learned potential PET-OMat"}, "ground_state": {"method": "r²SCAN", "program": "dft", "energy_above_hull_meV_per_atom": 65, "magnetic_order": "none"}, "notes_on_the_results": {"notes": ["The zone's boundary is listed only where a wave doubles the cell. The softest mode there has 38% of its kinetic energy on Ge, 32% on Ti and 30% on Si, and moves the atoms mostly along b. Ge moves furthest.", "The spectrum has no gap wider than 6 cm⁻¹."]}, "run_times": {"this_property": ["r²SCAN single point, 174 runs: from 26 s (12 atoms, 648 k-points) to 8.5 min (72 atoms, 108 k-points) on 16 vCPUs, summing to 9.4 h.", "phonopy, phonon spectrum and thermal properties from given force constants (12 atoms): 2 s on 4 vCPUs (AMD EPYC).", "phonopy, phonon density of states from given force constants (12 atoms): 2 s on 4 vCPUs (AMD EPYC).", "phonopy, phonon dispersion from given force constants (12 atoms): 2 s on 4 vCPUs (AMD EPYC).", "Together these used 151 vCPU-hours."]}}